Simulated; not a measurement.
{"property": "how strain changes a hop's barrier", "host": "orthorhombic Si2N2O", "formula": "Si2N2O", "defect": "an interstitial Cl", "symbol": "Cl_i", "method": "Plane-wave PAW DFT, in a supercell of 160 sites with one k-point away from Γ, Gaussian smearing of 0.01 eV and no symmetry, at 0 K and without vibrations, dispersion or spin–orbit coupling. The starts are the lowest form and the highest saddle of the lowest path for long-range travel that a search with elastic bands had found in r²SCAN, without strain and with an older build. r²SCAN relaxed the atoms to 0.005 eV/Å without strain, and to 0.01 at each strain of the series. The saddle, to twice those forces, came from a minimum-mode search that tested its curvature and order once but not its ends, and was mostly followed by relaxations across that mode and our own Newton steps along it. HSE06, PBEsol and DD-r²SCAN each moved the atoms again, without strain. Each method has its own lattice and elastic constants, and its cutoff's middle is 570 eV in r²SCAN, 510 eV in HSE06, 510 eV in PBEsol and 570 eV in DD-r²SCAN. DD-r²SCAN is a dielectric-dependent global hybrid on r²SCAN, whose 31.1% of exact exchange is the inverse of r²SCAN's optical permittivity. Each relaxed cell was searched for lower electronic states. A strained one starts from the unstrained structure and magnetic order, so another form may come lower under strain. Dipoles come from the stress less the perfect supercell's, averaged over the defect's own symmetry. Charged formation energies have Kumagai and Oba's correction, with r²SCAN's static permittivity and its slope in the strain. Their dipoles take the band edge's own slope, in place of the program's estimated offset. A barrier is a plain difference of energies.", "known_error": "This kind missed its check against measurements. The main methods missed five measured migration volumes, all small, by 93% of their mean size on average. Only one was in a host with a gap, germanium, where r²SCAN has the right sign but over twice the size. No saddle's anisotropy was checked. A migration volume can depend on the supercell's size, mostly in oxides and Ge. In r²SCAN a larger supercell changed 13 of 77 migration volumes by over 10% and 0.5 Å³, with a median of 19% among those. Ten of them were among the 32 in oxides, and two among the five in Ge.", "definitions": "Strain and stress are positive in tension. The conventional cell's a lies along x and its b in the plane of x and y, and tensors are listed as xx, yy, zz, yz, xz and xy. The elastic dipole is minus the formation energy's slope in the strain, with the atoms' chemical potentials fixed. The relaxation volume is that energy's slope in the pressure, where 1 Å³ is 6.24 meV/GPa. It's the crystal's change of volume at a fixed number of sites. An atom's listed neighbours are only its nearest, and may leave out bonds that are over about a tenth longer. A charged defect's values depend on where its electrons go, and have the Fermi level tied to the valence band's top unless they name the conduction band. Where a strain splits either edge, dipoles and slopes take its mean. The barrier is the saddle's energy over the lowest form's, which needn't lie beside it, and leaves out the defect's formation. The migration dipole is the saddle's less the mean over the lowest form's orientations, and a positive migration volume means that pressure raises the barrier. Under biaxial strain the crystal is a film on the named plane with a free face, and under uniaxial stress a bar along the named direction with free sides, both by linear elasticity.", "notes": ["This charge needn't be the stable one at a given Fermi level.", "Without strain, one such path runs only along one line, or any equivalent one, and the search found none as low that spreads further.", "PBEsol has no value for the lowest form, since an atom moved 0.42 Å from r²SCAN's structure."], "host_crystal": {"space_group": "Cmc2_1", "a_b_c_Å": {"r²SCAN": [8.885, 5.501, 4.856], "HSE06": [8.887, 5.506, 4.857], "PBEsol": [8.92, 5.517, 4.864], "DD-r²SCAN": [8.832, 5.474, 4.829]}, "volume_per_atom_Å3": {"r²SCAN": 11.87, "HSE06": 11.88, "PBEsol": 11.97, "DD-r²SCAN": 11.67}, "bulk_modulus_GPa": {"r²SCAN": 134, "HSE06": 143, "PBEsol": 123, "DD-r²SCAN": 147}, "elastic_constants_in_r²SCAN_GPa": {"C11": 322, "C12": 78, "C13": 51, "C22": 245, "C23": 31, "C33": 338, "C44": 144, "C55": 64, "C66": 79}, "band_gap_eV": {"r²SCAN": 5.63, "HSE06": 6.59, "PBEsol": 4.95, "DD-r²SCAN": 8.2}, "gap_under_pressure_meV_per_GPa": {"r²SCAN": 66.4, "HSE06": 57.8, "PBEsol": 64.8, "DD-r²SCAN": 63.2}}, "lowest_form": {"charge": -1, "net_spin_μB": 0, "structure_in_r²SCAN": {"point_group_within_0.1_Å": "m", "in_words": "One Cl lies between the sites, with 2 O at 2.63 to 2.68 Å, 6 N at 2.86 to 2.98 Å, 4 Si at 2.88 to 2.90 Å, 1 O at 3.11 Å and 2 Si at 3.12 Å. One O has 2 Si at 1.62 Å, and lies 0.50 Å from a site of O, which in the perfect crystal has 2 neighbours at a mean 1.62 Å. The host's other largest moves are O by 0.44 Å.", "nearest_atoms_Å": ["O 0.00 1.28 -0.31", "Cl 0.00 -1.28 0.31", "Si -1.56 1.15 0.08", "Si 1.56 1.15 0.08", "O 0.00 -2.47 2.71", "N -2.10 -2.93 -0.71", "N 2.10 -2.93 -0.71", "Si -2.85 -1.62 0.11", "Si 2.86 -1.62 0.11", "N -2.53 -0.09 -0.65", "N 2.53 -0.09 -0.65", "N -2.55 -1.51 1.81", "N 2.56 -1.51 1.82", "O 0.00 -2.45 -2.57", "Si 1.59 -2.72 2.58", "Si -1.58 -2.72 2.58"]}, "Bader_charges_and_volumes_in_r²SCAN": "Cl -0.78 e and 22.8 Å³; O -1.70 e and 14.3 Å³; the perfect host's N -2.41 e and 17.5 Å³; the perfect host's O -1.70 e and 17.9 Å³; the perfect host's Si +3.26 e and 3.0 Å³", "elastic_dipole_eV": {"r²SCAN": [15.7, 13.9, 14.7, -1.8, 0.0, 0.0], "HSE06": [14.1, 11.9, 13.6, -1.8, 0.0, 0.0], "DD-r²SCAN": [15.6, 13.7, 14.9, -1.8, 0.0, 0.0]}, "relaxation_volume_Å3": {"r²SCAN": 17.6, "HSE06": 14.6, "DD-r²SCAN": 15.9}, "relaxation_volume_with_the_Fermi_level_at_the_conduction_band_Å3": {"r²SCAN": 6.9, "HSE06": 5.3, "DD-r²SCAN": 5.8}}, "saddle": {"charge": -1, "net_spin_μB": 0, "structure_in_r²SCAN": {"point_group_within_0.1_Å": "m", "in_words": "One Cl lies between the sites, with 2 O at 2.60 to 2.64 Å, 2 Si at 2.68 to 2.70 Å, 4 N at 2.74 to 2.85 Å and 4 Si at 3.00 to 3.02 Å. One O has 2 Si at 1.61 Å, and lies 0.49 Å from a site of O, which in the perfect crystal has 2 neighbours at a mean 1.62 Å. The host's other largest moves are O by 0.47 Å.", "nearest_atoms_Å": ["O 0.00 -1.26 0.31", "Cl 0.00 1.26 -0.31", "Si 1.60 -1.16 0.49", "Si -1.60 -1.16 0.49", "O 0.01 2.75 -2.49", "Si -1.53 2.75 -1.93", "Si 1.55 2.75 -1.94", "N -2.14 2.98 -0.32", "N 2.14 2.98 -0.32", "N -2.59 0.07 -0.23", "N 2.59 0.08 -0.23", "Si -2.88 1.64 0.47", "Si 2.88 1.64 0.47"]}, "Bader_charges_and_volumes_in_r²SCAN": "Cl -0.78 e and 23.1 Å³; O -1.70 e and 14.4 Å³", "elastic_dipole_eV": {"r²SCAN": [19.1, 20.0, 9.5, 0.0, 0.0, 0.0], "HSE06": [17.2, 18.0, 8.6, 0.1, 0.0, 0.0], "PBEsol": [17.3, 17.7, 8.6, 0.6, 0.0, 0.0], "DD-r²SCAN": [19.1, 20.0, 9.5, -0.2, 0.0, 0.0]}, "relaxation_volume_Å3": {"r²SCAN": 19.7, "HSE06": 16.4, "PBEsol": 19.1, "DD-r²SCAN": 17.8}, "relaxation_volume_with_the_Fermi_level_at_the_conduction_band_Å3": {"r²SCAN": 9.1, "HSE06": 7.1, "PBEsol": 8.7, "DD-r²SCAN": 7.7}}, "hop": {"largest_moves_between_its_ends": "Cl by (0.0, -1.0, -2.4) Å", "barrier_eV": {"r²SCAN": 0.61, "HSE06": 0.57, "DD-r²SCAN": 0.65}, "migration_dipole_eV": {"r²SCAN": [3.4, 6.1, -5.2, 0.0, 0.0, 0.0], "HSE06": [3.0, 6.1, -4.9, 0.1, 0.0, 0.0], "DD-r²SCAN": [3.5, 6.4, -5.4, -0.2, 0.0, 0.0]}, "migration_volume_Å3": {"r²SCAN": 2.2, "HSE06": 1.8, "DD-r²SCAN": 2.0}, "slopes_of_the_barrier": {"meV_per_%_of_biaxial_strain": {"(0 0 1)": {"r²SCAN": -108, "HSE06": -106, "DD-r²SCAN": -113}}, "meV_per_%_of_strain_under_uniaxial_stress": {"[1 0 0]": {"r²SCAN": -22, "HSE06": -17, "DD-r²SCAN": -22}}}, "classical_rates_with_an_assumed_prefactor_of_1e13_per_s": {"at_400_°C": {"log10_of_hops_per_s": {"r²SCAN": 8.5, "HSE06": 8.7, "DD-r²SCAN": 8.2}, "factor_at_1_GPa_of_pressure": {"r²SCAN": 0.79, "HSE06": 0.82, "DD-r²SCAN": 0.81}, "range_of_the_methods_in_decades": 0.5}}}, "agreement_of_the_methods": "Each of the defect's volumes and slopes has 3 to 4 methods. Of the 7 that aren't close to zero, they agree on every sign, and their range is a median 17% of the largest size.", "series_in_r²SCAN": {"hydrostatic_pressure": {"volume_change_%": [-1.5, 0.0, 1.5], "pressure_GPa": [1.95, 0.0, -2.08], "lowest_form": {"mean_distance_from_Cl_to_its_2_nearest_O_Å": [2.636, 2.659, 2.68]}, "saddle": {"mean_distance_from_Cl_to_its_2_nearest_O_Å": [2.607, 2.619, 2.631]}, "barrier_eV": [0.636, 0.607, 0.582]}, "biaxial_strain_on_(0 0 1)": {"strain_%": [-2.0, -1.0, 0.0, 1.0, 2.0], "stress_GPa": [-6.44, -3.37, 0.0, 3.68, 7.53], "volume_change_per_unit_strain": 1.76, "lowest_form": {"mean_distance_from_Cl_to_its_2_nearest_O_Å": [2.618, 2.639, 2.659, 2.676, 2.692]}, "saddle": {"mean_distance_from_Cl_to_its_2_nearest_O_Å": [2.587, 2.604, 2.619, 2.635, 2.647]}, "barrier_eV": [0.873, 0.727, 0.607, 0.51, 0.433]}, "uniaxial_stress_along_[1 0 0]": {"strain_%": [-1.0, 0.0, 1.0], "stress_GPa": [-2.91, 0.0, 2.94], "volume_change_per_unit_strain": 0.57, "lowest_form": {"mean_distance_from_Cl_to_its_2_nearest_O_Å": [2.662, 2.659, 2.654]}, "saddle": {"mean_distance_from_Cl_to_its_2_nearest_O_Å": [2.617, 2.619, 2.621]}, "barrier_eV": [0.632, 0.607, 0.588]}}, "run_times": ["r²SCAN relaxation and search for lower states of the perfect supercell, in the DFT code (160 atoms): 101 s on 8 vCPUs (AMD EPYC).", "r²SCAN relaxation and search for lower states, in the DFT code (161 atoms): 162 s on 8 vCPUs (Intel Xeon).", "r²SCAN relaxations and searches for lower states under strain of the perfect supercell, in the DFT code, 3 runs (160 atoms): 156 to 574 s each on 8 vCPUs (AMD EPYC).", "r²SCAN relaxations and searches for lower states under strain, in the DFT code (161 atoms): 693 s on 8 vCPUs (AMD EPYC).", "r²SCAN saddle search and search for lower states, in the DFT code (161 atoms): 605 s on 8 vCPUs (Intel Xeon).", "r²SCAN saddle searches and searches for lower states under strain, in the DFT code (161 atoms): 919 s on 8 vCPUs (AMD EPYC).", "HSE06 relaxation and search for lower states of the perfect supercell, in the DFT code (160 atoms): 24 s on one H200.", "HSE06 relaxation and search for lower states, in the DFT code (161 atoms): 23 s on one H200.", "HSE06 saddle search and search for lower states, in the DFT code (161 atoms): 26 s on one H200.", "PBEsol relaxation and search for lower states of the perfect supercell, in the DFT code (160 atoms): 53 s on 8 vCPUs (AMD EPYC).", "PBEsol relaxation and search for lower states, in the DFT code (161 atoms): 82 s on 8 vCPUs (AMD EPYC).", "PBEsol saddle search and search for lower states, in the DFT code (161 atoms): 113 s on 8 vCPUs (AMD EPYC).", "DD-r²SCAN relaxation and search for lower states of the perfect supercell, in the DFT code (160 atoms): 47 s on one H200.", "DD-r²SCAN relaxation and search for lower states, in the DFT code (161 atoms): 34 s on one H200.", "DD-r²SCAN saddle search and search for lower states, in the DFT code (161 atoms): 39 s on one H200."]}